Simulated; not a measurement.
{"formula": "RbSr2OsO5", "space_group": "Immm", "property": "relaxed structure and formation energy", "method": {"name": "r²SCAN", "program": "dft", "known_error": "On oxides and halides in our tests, it missed measured formation enthalpies by 0.07 eV per atom and volumes by 1% on average. Its competing phases and elements may have used any of our builds. Put on one zero, their energies agreed within 0.13 meV per atom in nine of ten, but about one magnetic run in fifty ended in another state."}, "notes": ["A learned potential took the relaxation's first steps, and DFT finished it. No distortion of lower symmetry was looked for, except any that an order of spins or orbitals brings, so the crystal may be unstable against one.", "The values with spin–orbit coupling rest on a further run, with no atom moved and the spins started along c. All the others leave it out.", "The hull is built from a list of measured and predicted phases of these elements, in the same method. Most of those were relaxed by a learned potential and then loosely by DFT, which in a few left the potential's cell as it was.", "In our tests the cohesive energies of 22 transition metals missed by 0.4 eV per atom on average, and a compound carries its elements' errors in proportion.", "A label such as O1 counts that element's sites, in the structure's order.", "The formation energy is relative to bcc Rb, fcc Sr (ferromagnetic in r²SCAN, unlike the real metal; the moments lower that metal by about 8 meV per Sr atom), hcp Os and O₂ molecules.", "Our list of phases has no other structure of this formula, so none was compared.", "Its gap is called direct or indirect in the zone of the magnetic cell, which is twice as large as the crystal's primitive cell and folds its bands.", "With spin–orbit coupling a gap in r²SCAN is usually too narrow, so it needn't be nearer the real one than the gap without.", "The magnetic orders were compared without spin–orbit coupling, which is strong on Os, and can change which is lowest.", "r²SCAN can choose the wrong magnetic order, or give one to a crystal that really has none."], "caution": "Some of these results are doubtful; see the notes after them.", "values": {"formation_energy_eV_per_atom": -2.207, "energy_above_hull_meV_per_atom": 0, "cohesive_energy_eV_per_atom": 5.17, "band_gap_eV": 1.34, "gap_is_direct": false, "least_direct_gap_eV": 1.39, "density_g_per_cm3": 6.34, "volume_Å3_per_atom": 15.44, "magnetic_order": "antiferromagnetic", "kind_of_order_is_decided_in_this_method": true, "net_moment_μB_per_formula_unit": 0.0, "formation_energy_with_spin_orbit_eV_per_atom": -2.208, "band_gap_with_spin_orbit_eV": 1.14, "dimensions_of_bonding": 3, "is_polar": false, "nearest_neighbours_Å": {"Os–O": 1.95, "Sr–O": 2.46, "Rb–O": 3.03}, "neighbours": {"Rb": "10 O (8 at 3.03 and 2 at 3.12 Å)", "Sr": "7 O (2 at 2.46, 1 at 2.55 and 4 at 2.59 Å)", "Os": "6 O (2 at 1.95 and 4 at 1.99 Å) [OsO₆ octahedron, angles 84 to 96°]", "O1": "2 Os at 1.95 Å (180° apart), 2 Sr at 2.55 Å and 2 Rb at 3.12 Å", "O2": "1 Os at 1.99 Å, 3 Sr (1 at 2.46 and 2 at 2.59 Å) and 2 Rb at 3.03 Å"}, "shortest_distances_of_other_pairs_Å": {"Sr–Os": 3.21, "Rb–Os": 3.68, "Rb–Sr": 3.72, "Sr–Sr": 3.73, "Rb–Rb": 3.9, "Os–Os": 3.9}, "lowest_mixture_of_other_formulas": [{"formula": "Sr3OsO6", "space_group": "P-1", "share_of_atoms": 0.617, "formation_energy_eV_per_atom": -2.449, "structure_is_by_analogy": true}, {"formula": "Rb3OsO4", "space_group": "I4/mmm", "share_of_atoms": 0.296, "formation_energy_eV_per_atom": -1.497, "structure_is_from": "Alexandria"}, {"formula": "SrO", "space_group": "Fm-3m", "share_of_atoms": 0.074, "formation_energy_eV_per_atom": -2.976, "structure_is_from": "the Materials Project"}, {"formula": "Os", "share_of_atoms": 0.012}], "energy_above_that_mixture_meV_per_atom": -31}, "structure": {"cell": {"a": 3.897, "b": 6.239, "c": 11.429}, "sites": [["Rb", "2a", 0, 0, 0], ["Sr", "4j", 0.5, 0, 0.2772], ["Os", "2c", 0.5, 0.5, 0], ["O", "2d", 0.5, 0, 0.5], ["O", "8l", 0, 0.2138, 0.3711]], "relaxed_in": "r²SCAN", "before_relaxation": {"source": "a calculated one from the Alexandria database", "space_group": "Immm", "cell": {"a": 3.869, "b": 6.318, "c": 11.621}, "sites": [["Rb", "2a", 0, 0, 0], ["Sr", "4j", 0.5, 0, 0.277], ["Os", "2c", 0.5, 0.5, 0], ["O", "2d", 0.5, 0, 0.5], ["O", "8l", 0, 0.2148, 0.3705]]}}, "notes_on_the_results": {"notes": ["Through its 7 O, Sr shares faces with 2 Os, edges with 6 Sr, and corners with 1 Sr and 2 Os. Through its 6 O, Os shares faces with 4 Sr, and corners with 4 Sr and 2 Os (Os–O–Os 180°). That count leaves out Rb.", "The relaxed crystal is itself among the listed phases, one from Alexandria.", "Without a U, the gap in r²SCAN of a compound with moments on an open d shell can be several times too narrow."]}, "run_times": {"relaxation_and_ground_state": ["The learned potential PET-MAD, first guess at the structure, which DFT may not use (9 atoms): 10 s on 4 vCPUs (AMD EPYC).", "r²SCAN single point, 9 runs: from 5 s (9 atoms, 144 k-points, spin-polarised, light settings) to 26 s (9 atoms, 300 k-points, spin-polarised) on 4 vCPUs, summing to 1.8 min.", "r²SCAN single point, 5 runs (spin-polarised): from 8 s (18 atoms, 72 k-points, light settings) to 35 s (36 atoms, 60 k-points, light settings) on 16 vCPUs (Intel Xeon), summing to 79 s.", "r²SCAN relaxation, 2 runs (spin-polarised): 9 s (9 atoms, 300 k-points, 7 steps) and 11 s (18 atoms, 36 k-points, 6 steps) on 16 vCPUs.", "r²SCAN single point with band energies, 3 runs (18 atoms, 150 k-points, spin-polarised): from 11 s (bands at 36 k-points) to 62 s (bands at 15 k-points) on 16 vCPUs, summing to 88 s.", "r²SCAN single point with band energies (18 atoms, 3×3×3 k-mesh, bands at 10 k-points, spin-polarised): 11 s on 4 vCPUs (AMD EPYC).", "r²SCAN+SOC single point with band energies, 2 runs (18 atoms, 3×3×3 k-mesh): 10 s (bands at 10 k-points) and 33 s (with a search for the band edges over many further k-points) on 16 vCPUs.", "Together these used 70 vCPU-minutes."]}}